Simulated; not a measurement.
{"formula": "Ag3(AsF6)F6", "space_group": "P-1", "property": "a calculation that gave no result", "of": {"calculation": "a fit to the energies of spin orders", "settings": {"transition": "Curie"}}, "method": {"name": "a fit to the energies of spin orders, for the crystal as relaxed in r²SCAN", "program": "The DFT code for the ground state"}, "notes": ["Those differ slightly, which adds to the error of any difference between the runs, and can by itself fail a check.", "The remaining notes are on the crystal's structure and ground state.", "r²SCAN can choose the wrong magnetic order, or give one to a crystal that really has none."], "caution": "The crystal's structure or ground state is in some doubt; see the notes after the results.", "structure": {"cell": {"a": 5.146, "b": 5.739, "c": 7.791, "alpha": 80.22, "beta": 84.95, "gamma": 86.46}, "sites": [["Ag", "1a", 0, 0, 0], ["Ag", "1b", 0, 0, 0.5], ["Ag", "1e", 0.5, 0.5, 0], ["As", "1h", 0.5, 0.5, 0.5], ["F", "2i", 0.1131, 0.9951, 0.7447], ["F", "2i", 0.169, 0.6541, 0.0746], ["F", "2i", 0.2568, 0.3619, 0.4177], ["F", "2i", 0.3044, 0.5094, 0.6903], ["F", "2i", 0.3517, 0.1951, 0.0625], ["F", "2i", 0.3663, 0.7788, 0.4095]], "relaxed_in": "r²SCAN", "starting_structure": "a calculated one from the Alexandria database"}, "ground_state": {"method": "r²SCAN", "program": "dft", "energy_above_hull_meV_per_atom": 0, "magnetic_order": "ferrimagnetic"}, "notes_on_the_results": {"notes": ["The calculation in r²SCAN gave no ordering temperature. The couplings were to be fitted to the energies of collinear orders. 14 runs were made, in cells of up to 32 atoms, of which 10 are left out, for moments that changed their sizes or directions. The k-meshes have 48 to 90 points. That leaves too few to fix the couplings, so there are no values. Spins that turn over or change size with their order don't follow a Heisenberg model.", "The remaining notes are on the crystal's structure and ground state.", "Its opposed Ag moments are equal, as in an antiferromagnet, and it counts as ferrimagnetic only because no symmetry relates their sites.", "Without a U, the gap in r²SCAN of a compound with moments on an open d shell can be several times too narrow."]}, "run_times": {"this_calculation": ["r²SCAN single point, 4 runs (spin-polarised): from 14 s (16 atoms, 90 k-points) to 24 s (32 atoms, 48 k-points) on 16 vCPUs (AMD EPYC), summing to 82 s.", "r²SCAN single point, 13 runs (spin-polarised): from 32 s (16 atoms, 90 k-points) to 10 min (32 atoms, 48 k-points) on 16 vCPUs (AMD EPYC), summing to 52 min.", "Together these used 14 vCPU-hours."]}}